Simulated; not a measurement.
{"formula": "La2O3", "space_group": "P-3m1", "property": "a dopant's or impurity's charge states, levels and formation energy", "of": {"defect": "interstitial F"}, "series": ["Guests between the atoms in La2O3 (P-3m1)", "F between the atoms in different crystals"], "results": {"r²SCAN": {"method": {"name": "r²SCAN supercell at one k-point, searched from several starting structures in PBEsol, corrected for its size, and set against HSE06's band edges, with the energies of the states that are stable or nearly so from a larger supercell of 120 atoms", "program": "VASP 6.6.1 for the supercells and the alignment of the band edges, and our DFT code for the host's permittivities, gap in HSE06 and competing phases, with our own scripts for the search, the relaxations and the size correction", "known_error": "As it's run here, against 10 measured levels of interstitials (all in Si or Ge), this method was 0.08 eV off on average, or 7% of the gap (18% at worst), where guessing mid-gap is 27% off. Any that it didn't find in the gap (2) count as at its edge. That passed our mark. The tests of the method as it's run here weren't blind: the calculation, and our rules for which values count, were refined after results on those cases had been seen, though nothing was fitted to them. Formation energies were checked only for 8 interstitial 3d metals in Si, and were 0.43 eV (16%) from measured ones on average, and mostly too low.", "formation_energies": "They are VASP's, all raised by 0.05 eV, which is our DFT code's difference from it on single points at a charge of −1, each with its own elements. That is because VASP's PAW files here are lighter."}, "values": {"host_band_gap_in_HSE06_eV": 5.28, "stable_charges": [1, -1], "transition_levels": [{"charges": "+1/-1", "above_valence_band_eV": 1.47, "below_conduction_band_eV": 3.82}], "formation_energy_with_fermi_level_at_valence_band_top_eV": {"+1": 0.08, "-1": 3.01}, "formation_energy_with_fermi_level_in_mid_gap_eV": 0.37, "growth_for_these_energies": {"favours_the_defect": "most", "chemical_potentials_from_elements_at_0_K_eV": {"F": -3.82}, "in_equilibrium_with": ["O₂ gas at 1000 K and 1 bar", "solid LaOF from the Materials Project"]}}, "bader_charges": {"method": "Bader's partition of r²SCAN's density in our DFT code, on VASP's structures and spins, in units of e. They are usually much smaller than formal charges.", "by_the_cell's_charge": {"+1": {"guest": -0.82, "nearest_neighbours": [{"element": "La", "count": 4, "mean_charge": 2.12, "in_the_perfect_crystal": 2.09}, {"element": "O", "count": 4, "mean_charge": -1.21, "in_the_perfect_crystal": -1.37}]}, "−1": {"guest": -0.82, "nearest_neighbours": [{"element": "La", "count": 6, "mean_charge": 2.1, "in_the_perfect_crystal": 2.09}, {"element": "O", "count": 8, "mean_charge": -1.38, "in_the_perfect_crystal": -1.39}]}}}, "second_code": {"method": "Our DFT code repeated the stable states in r²SCAN as single points on VASP's structures and spins, with its own PAW files and its own energies of the elements. It then searched each for a lower electronic state, with the spin free and the atoms held. The structures, the band edges, any change in a larger supercell and any hydrogen-like estimate are taken from the first calculation, so those aren't checked.", "levels_above_valence_band": {"(+1/−1)": {"VASP_eV": 1.47, "dft_eV": 1.48, "difference_as_percent_of_the_gap": 0.2}}, "formation_energy_from_the_elements_in_mid_gap": {"VASP_eV": -3.5, "dft_eV": -3.45, "difference_as_percent": 1.4}, "search_by_charge": {"+1": "It found no state more than 0.05 eV lower.", "−1": "It found no state more than 0.05 eV lower."}}}, "HSE06": {"method": {"name": "HSE06 supercell at one k-point, with the atoms relaxed from where r²SCAN left them after a search in PBEsol, and corrected for its size, with r²SCAN's changes of energy in a larger supercell of 120 atoms", "program": "Our DFT code, after the semilocal runs in VASP 6.6.1, with our own scripts for the search, the relaxations and the size correction", "known_error": "As it's run here, against 9 measured levels of interstitials (all in Si or Ge), this method was 0.13 eV off on average, or 12% of the gap (28% at worst), where guessing mid-gap is 26% off. Any that it didn't find in the gap (2) count as at its edge. That missed our pass mark, since it lacked over a fifth of the levels. It gave no value for 1 more. The tests of the method as it's run here weren't blind: the calculation, and our rules for which values count, were refined after results on those cases had been seen, though nothing was fitted to them."}, "values": {"host_band_gap_eV": 5.23, "stable_charges": [3, 2, 1, -1], "transition_levels": [{"charges": "+3/+2", "above_valence_band_eV": 0.11, "below_conduction_band_eV": 5.12}, {"charges": "+2/+1", "above_valence_band_eV": 0.46, "below_conduction_band_eV": 4.78}, {"charges": "+1/-1", "above_valence_band_eV": 1.65, "below_conduction_band_eV": 3.58}], "further_charges_may_be_stable": true}}, "DD-RSH-CAM": {"method": {"name": "DD-RSH-CAM supercell at one k-point, with the atoms relaxed from where r²SCAN left them after a search in PBEsol, and corrected for its size, with r²SCAN's changes of energy in a larger supercell of 120 atoms", "program": "Our DFT code, after the semilocal runs in VASP 6.6.1, with our own scripts for the search, the relaxations and the size correction", "known_error": "As it's run here, against 9 measured levels of interstitials (all in Si or Ge), this method was 0.23 eV off on average, or 20% of the gap (54% at worst), and mostly too high, where guessing mid-gap is 26% off. Any that it didn't find in the gap (2) count as at its edge. That missed our pass mark, since it lacked over a fifth of the levels. It gave no value for 1 more. The tests of the method as it's run here weren't blind: the calculation, and our rules for which values count, were refined after results on those cases had been seen, though nothing was fitted to them."}, "values": {"host_band_gap_eV": 6.23, "stable_charges": [3, 2, 1, -1], "transition_levels": [{"charges": "+3/+2", "above_valence_band_eV": 1.08, "below_conduction_band_eV": 5.15}, {"charges": "+2/+1", "above_valence_band_eV": 1.25, "below_conduction_band_eV": 4.98}, {"charges": "+1/-1", "above_valence_band_eV": 2.45, "below_conduction_band_eV": 3.79}], "further_charges_may_be_stable": true}}}, "agreement": "The functionals r²SCAN, HSE06 and DD-RSH-CAM agree that this defect can turn positive (a donor level) or negative (an acceptor level), but not on its charges: in r²SCAN it is stable at a charge of +1 and −1; in HSE06 and DD-RSH-CAM at +3, +2, +1 and −1. A level counts here however deep it is, and needn't dope the crystal. Further charges may be stable in HSE06 and DD-RSH-CAM. Of the levels that can be compared, (+3/+2) differs most: HSE06 and DD-RSH-CAM put it 2% and 17% of the way up their gaps, and differ by 15% of the gap. These results aren't independent: the hybrids start from r²SCAN's structures and spins, or from each other's, and try no other charge, and r²SCAN takes HSE06's band edges.", "formation_energy_from_the_elements_in_mid_gap": {"about": "The guest comes from its element at 0 K, and any atom that it replaces returns to its own, so no compound limits their chemical potentials. The Fermi level is in the middle of HSE06's gap, and each method has its own lowest charge there. The elements have r²SCAN's structures and magnetic orders in each method, but for weak moments and moves worth under 0.05 eV, and any change that r²SCAN found in a larger supercell is added in each. Unless it's noted otherwise, the r²SCAN and rev-vdW-DF2 values are VASP's, shifted by our DFT code's difference from it on single points in r²SCAN. The HSE06 value comes from the same code and supercells as its levels, with no dispersion forces. The rev-vdW-DF2 value comes from single points in VASP on r²SCAN's structures and spins, at each charge within 0.5 eV of the lowest in r²SCAN. HSE06's and rev-vdW-DF2's formation energies haven't been checked against measurements.", "r²SCAN": {"program": "VASP, shifted towards our DFT code", "charge": -1, "energy_eV": -3.45}, "HSE06": {"program": "our DFT code", "charge": -1, "energy_eV": -3.13, "by_charge_with_fermi_level_at_valence_band_top_eV": {"+3": -4.4, "+2": -4.28, "+1": -3.83, "−1": -0.52}}, "rev-vdW-DF2": {"program": "VASP, shifted towards our DFT code", "charge": -1, "energy_eV": -3.46}, "agreement": {"on_the_sign": "they agree", "spread_eV": 0.33, "spread_as_percent_of_the_mean_size": 10}}, "explaining_quantities": {"about": "These are for the first supercell, and the charges that came out stable, except those whose energy is only an estimate. Each functional relaxes from the last one's structure, and stops once it's predicted to gain under 8 meV more (16 in r²SCAN, after its first step), so distances may be a few hundredths of an Å off its own minimum, or still the last one's. One k-point can split bonds that should be equal, by as much as 6% for a soft centre in a narrow gap, and so a splitting of that size doesn't show a real distortion. A guest's move off its site may be false too. Orbitals are Kohn–Sham ones at the supercell's one k-point, which misses the band edges, and count from that functional's own valence-band top with no correction for the cell's charge, so they aren't transition levels. The nearest atoms needn't all be bonded.", "host_band_edges_on_r²SCAN's_structure_with_the_mean_potentials_aligned": {"r²SCAN": {"valence_band_top_eV": 0.0, "conduction_band_bottom_eV": 4.24}, "HSE06": {"valence_band_top_eV": -0.69, "conduction_band_bottom_eV": 4.59}}, "host_static_permittivity_in_r²SCAN_principal_values": [26.0, 26.0, 26.7], "r²SCAN": {"moments_and_shares": "within VASP's atomic spheres", "by_charge": {"+1": {"nearest_atoms_Å": {"La": [2.45, 2.48, 2.54, 2.56], "O": [2.45, 2.72, 2.82, 2.84]}, "largest_move_of_a_host_atom_Å": 2.35, "the_cell's_moment_μB": 0, "highest_filled_orbital": {"eV": 0.04, "percent_on_the_guest": 0}, "lowest_empty_orbital": {"eV": 4.33, "percent_on_the_guest": 0}}, "-1": {"nearest_atoms_Å": {"O": [2.57, 2.58, 2.58, 2.58, 2.58, 2.58], "La": [2.66, 2.66, 2.67, 2.67, 2.68, 2.68]}, "largest_move_of_a_host_atom_Å": 0.14, "the_cell's_moment_μB": 0, "highest_filled_orbital": {"eV": -0.04, "percent_on_the_guest": 0}, "lowest_empty_orbital": {"eV": 4.41, "percent_on_the_guest": 0}}}}, "HSE06": {"moments_and_shares": "Hirshfeld's and Voronoi's, in our DFT code", "by_charge": {"+3": {"nearest_atoms_Å": {"O": [2.46, 2.78, 2.86, 2.86, 3.04], "La": [2.49, 2.53, 2.54, 2.56]}, "largest_move_of_a_host_atom_Å": 2.45, "the_cell's_moment_μB": 2, "moment_on_the_guest_μB": 0.0, "highest_filled_orbital": {"eV": -0.12, "percent_on_the_guest": 0}, "lowest_empty_orbital": {"eV": 1.36, "percent_on_the_guest": 0}}, "+2": {"nearest_atoms_Å": {"O": [2.47, 2.76, 2.83, 2.85, 3.06], "La": [2.49, 2.52, 2.53, 2.53]}, "largest_move_of_a_host_atom_Å": 2.46, "the_cell's_moment_μB": 1, "moment_on_the_guest_μB": 0.0, "highest_filled_orbital": {"eV": -0.09, "percent_on_the_guest": 0}, "lowest_empty_orbital": {"eV": 1.51, "percent_on_the_guest": 1}}, "+1": {"nearest_atoms_Å": {"La": [2.45, 2.48, 2.55, 2.56], "O": [2.45, 2.72, 2.83, 2.84]}, "largest_move_of_a_host_atom_Å": 2.35, "the_cell's_moment_μB": 0, "highest_filled_orbital": {"eV": -0.05, "percent_on_the_guest": 0}, "lowest_empty_orbital": {"eV": 5.39, "percent_on_the_guest": 1}}, "-1": {"nearest_atoms_Å": {"O": [2.57, 2.57, 2.57, 2.58, 2.58, 2.58], "La": [2.66, 2.66, 2.66, 2.67, 2.67, 2.67]}, "largest_move_of_a_host_atom_Å": 0.14, "the_cell's_moment_μB": 0, "highest_filled_orbital": {"eV": -0.05, "percent_on_the_guest": 0}, "lowest_empty_orbital": {"eV": 5.48, "percent_on_the_guest": 0}}}}, "DD-RSH-CAM": {"moments_and_shares": "Hirshfeld's and Voronoi's, in our DFT code", "by_charge": {"+3": {"nearest_atoms_Å": {"O": [2.48, 2.77, 2.86, 2.87, 3.04, 3.09], "La": [2.49, 2.52, 2.52, 2.57]}, "largest_move_of_a_host_atom_Å": 2.45, "the_cell's_moment_μB": 2, "moment_on_the_guest_μB": 0.0, "highest_filled_orbital": {"eV": -0.13, "percent_on_the_guest": 0}, "lowest_empty_orbital": {"eV": 3.15, "percent_on_the_guest": 1}}, "+2": {"nearest_atoms_Å": {"O": [2.47, 2.77, 2.83, 2.85, 3.05], "La": [2.49, 2.51, 2.53, 2.53]}, "largest_move_of_a_host_atom_Å": 2.46, "the_cell's_moment_μB": 1, "moment_on_the_guest_μB": 0.0, "highest_filled_orbital": {"eV": -0.11, "percent_on_the_guest": 0}, "lowest_empty_orbital": {"eV": 3.14, "percent_on_the_guest": 1}}, "+1": {"nearest_atoms_Å": {"La": [2.45, 2.48, 2.55, 2.55], "O": [2.45, 2.72, 2.82, 2.84]}, "largest_move_of_a_host_atom_Å": 2.36, "the_cell's_moment_μB": 0, "highest_filled_orbital": {"eV": -0.1, "percent_on_the_guest": 0}, "lowest_empty_orbital": {"eV": 6.42, "percent_on_the_guest": 1}}, "-1": {"nearest_atoms_Å": {"O": [2.57, 2.57, 2.57, 2.57, 2.57, 2.57], "La": [2.65, 2.65, 2.65, 2.66, 2.67, 2.67]}, "largest_move_of_a_host_atom_Å": 0.14, "the_cell's_moment_μB": 0, "highest_filled_orbital": {"eV": -0.06, "percent_on_the_guest": 0}, "lowest_empty_orbital": {"eV": 6.53, "percent_on_the_guest": 0}}}}}, "structure": {"host": {"relaxed_in": "r²SCAN", "relaxed_by": "our DFT code", "cell": {"a": 3.935, "c": 6.127}, "sites": [["La", "2d", "1/3", "2/3", 0.2462], ["O", "1a", 0, 0, 0], ["O", "2d", "1/3", "2/3", 0.6461]], "starting_structure": "a calculated one from the Materials Project"}, "defect_in_r²SCAN": {"supercell_vectors_Å": [[7.871, 0.0, -6.127], [-3.935, 6.816, -6.127], [3.935, 6.816, 6.127]], "the_16_nearest_atoms_from_the_guest_by_charge_Å": {"+1": [["La", -2.02, -1.11, 0.83], ["O", 1.4, 0.8, 1.85], ["La", 0.03, 0.03, -2.48], ["La", -0.03, 2.44, 0.73], ["La", 2.09, -1.28, 0.74], ["O", -1.92, -1.04, -1.62], ["O", 1.97, -1.15, -1.66], ["O", 0.02, 2.29, -1.68], ["O", -1.89, 1.16, 2.17], ["O", 0.07, -2.23, 2.22], ["La", 0.01, 0.0, 3.82], ["O", 2.47, 1.45, 2.6], ["O", -1.94, -3.36, 0.16], ["O", -3.92, 0.04, 0.08], ["O", 2.03, 3.39, 0.08], ["O", 3.96, 0.0, 0.1]], "-1": [["O", 0.03, -2.39, -0.95], ["O", 2.09, -1.17, 0.96], ["O", -2.06, -1.22, 0.96], ["O", -2.09, 1.17, -0.94], ["O", 2.06, 1.23, -0.94], ["O", -0.03, 2.4, 0.96], ["La", 1.93, -1.08, -1.48], ["La", -1.91, -1.13, -1.48], ["La", -0.03, 2.22, -1.48], ["La", 0.03, -2.21, 1.51], ["La", -1.94, 1.09, 1.51], ["La", 1.91, 1.14, 1.51], ["O", 0.0, 0.01, -3.02], ["O", 0.0, 0.0, 3.04], ["O", -3.93, -2.26, -0.89], ["O", 3.92, -2.27, -0.89]]}}}, "notes": {"on all the methods": ["Charges from +3 to −1 were calculated, in a supercell of 60 atoms whose images lie 10.0 Å apart. There, at one mean-value k-point, away from Γ, VASP relaxed 78 defect structures with PBEsol, and then, with r²SCAN, the best at each charge that the defect held. A relaxation stops, often at its first step in the second functional, once it is predicted to gain under 4 meV more in the first or 8 meV in the second (16 after its first step), and that gain is counted. One that runs out of steps may have up to 50 meV left. The size correction (after Kumagai and Oba) uses a static permittivity of 26 to 27 by axis. Of the structures in PBEsol, 48 began from random places, at charges of +3, +2, +1 and −1, and 17 of these came to no usable end. Where PBEsol left other forms near the best there, the lowest few were relaxed in r²SCAN too. Last, six in PBEsol began from the best structure of a nearby charge. That stage, with its finds carried to nearby charges, lowered the first supercell's own state by 0.24 eV at +3, 0.17 eV at +2 and 0.26 eV at +1.", "Only its likeliest places and some random ones were calculated, so a lower one may have been missed.", "A guest that takes a host atom's site, and leaves that atom between the others, can count as this defect too, but the search often misses such forms. The values aren't compared with those of the two as separate defects, which may cost less.", "Only the nearest neighbours are listed, so longer bonds may be left out.", "Every value leaves out spin–orbit coupling, which in r²SCAN hardly changes the host's gap.", "The host was relaxed with its symmetry kept. On a coarser k-mesh that both codes took, VASP's gap with the supercell's PAW files differs from our DFT code's in HSE06 by +0.012 eV (+0.2%), and in DD-RSH-CAM by +0.013 eV (+0.2%).", "DD-RSH-CAM's share of exact exchange comes from the electronic permittivity in r²SCAN, and wasn't made self-consistent. Fitted to the screening in the random-phase approximation on r²SCAN's bands, its inverse range is 1.44 Å⁻¹.", "The search can still miss a lower structure. In 91 settled defects of a random sample, twelve further random starting structures at each charge that they held lowered the least energy at some Fermi level by over 0.1 eV in 11, in r²SCAN's first supercell. The median of those falls was 0.4 eV (17% of the gap), and the largest 1.9 eV. Counting unstable charges too, 27 of 424 states fell by over 0.1 eV. This record's values include no such further random structures.", "At a charge of +3, +2 and +1, the stage with random starts replaced the search's earlier state, for a gain of under 0.5 eV. That earlier state didn't go on to any larger supercell or hybrid, where it could be the lower. ", "To scale any error here, 0.1 eV is 1.9% of this crystal's gap in HSE06. The tests and other runs of ours that the methods' notes cite mostly used earlier builds of the programs."], "on r²SCAN": ["Aligned by the mean electrostatic potential, HSE06's valence-band top lies 0.69 eV below r²SCAN's, and its conduction-band bottom 0.35 eV above r²SCAN's, whose gap is 4.24 eV with the supercell's settings. Unless it is said below, a deep level stays put while those edges move, so its depth changes by that edge's shift.", "With r²SCAN, VASP also relaxed the states that are stable or nearly so in a larger supercell, of 120 atoms whose images lie 13.6 Å apart, and corrected them likewise. That changed their energies by −0.02 eV at +1, −0.01 eV at 0 and 0.00 eV at −1. The results include those changes, while the structures are the first cell's. Any other charge takes the change of the nearest one that was repeated. Counting from the valence-band top, the first cell alone gave (+1/−1) at 1.46 eV.", "The level (+1/−1) takes more than one electron at once (negative U), and there the charge 0 lies 0.72 eV higher with its hole self-trapped (and its self-interaction taken out).", "At a charge of −1, it has 8 O at 2.57 to 3.04 Å and 6 La at 2.67 Å. At a charge of +1, it has 4 La at 2.45 to 2.56 Å and 4 O at 2.45 to 2.84 Å, and one O atom has moved 2.4 Å away from it, and two O have formed a bond of 1.46 Å.", "From its element at 0 K, whatever else that would form, it costs 3.82 eV less.", "Much of the conduction-band bottom lies on La, whose 4f levels r²SCAN misplaces, so the defect's levels are less sure than usual.", "These further numbers aren't settled. The distortion that traps the hole costs 1.07 eV, so that its light would peak at 3.46 eV.", "With the Fermi level at the valence-band top, the formation energy is 2.27 eV at a charge of 0. By these runs that charge is never stable.", "F₂ and O₂ are taken as no richer than at 1000 K and 1 bar, and all else is at 0 K. With the Fermi level less than 2.27 eV below the conduction-band bottom its energy is below zero, so it would form until it had pushed the Fermi level back.", "HSE06 often makes so wide a gap too narrow, by a few tenths of an eV or, in the widest, by over 2 eV, so levels may lie further from one edge or both than is given, and one just inside the true gap may be missed. The edges' error also passes into the formation energies of charged states, and of those with a shallow or localised carrier.", "The chemical potentials rest on energies at 0 K in r²SCAN, by our DFT code, of the elements, the host and any competing phases, each relaxed within its symmetry and searched for lower magnetic states in small cells. Those phases were picked from lists of known and predicted crystals by earlier calculations and learned potentials' estimates, so one may have been missed. Unmeasured cells that seem to be only the host with a little of the guest weren't counted.", "Between the charges +1 and −1 this F's Bader charge changes by only 0.01 e, so the carriers that make that difference probably lie mostly on the host's atoms.", "At a charge of +1 it has in effect taken one O's site in the first supercell, so the atom without a site is the host's."], "on HSE06": ["Our DFT code then relaxed the perfect cell and six of the defect's structures in HSE06, on the same lattice. The perfect cell's atoms moved by up to 0.01 Å, which gained 0.01 eV, and the defect's structures were given the same moves beforehand. The valence-band top and the gap of 5.23 eV are HSE06's by our DFT code for the crystal's own cell, whose atoms were relaxed likewise, but on a k-mesh and with its symmetry kept. That narrowed the gap by 0.05 eV.", "At each structure's end our DFT code searched for a lower electronic state, with the net spin free. The atoms were held in that search, so it can miss a state that is lower only once they have moved. At a charge of +3 the state that counts is that search's, with two unpaired electrons, and lies 0.97 eV below the state with no net spin from which the search began, which is part of its gain on relaxing.", "With r²SCAN, VASP also relaxed the states that are stable or nearly so in a larger supercell, of 120 atoms whose images lie 13.6 Å apart, and corrected them likewise. That changed their energies by −0.02 eV at +1, −0.01 eV at 0 and 0.00 eV at −1. HSE06 wasn't run in that cell, and its energies at those charges are given the same changes. Any other charge takes the change of the nearest one that was repeated.", "As the Fermi level rises through the gap, the defect's charge goes from +3 to +2, then +1, then −1. (+3/+2) lies 0.11 eV above the valence-band top and 5.12 eV below the conduction-band bottom. (+2/+1) lies 0.46 eV above the valence-band top and 4.78 eV below the conduction-band bottom. (+1/−1) lies 1.65 eV above the valence-band top and 3.58 eV below the conduction-band bottom. It takes more than one electron at once (negative U), and there the charge 0 lies 1.09 eV higher.", "Counting from the valence-band top, the study from r²SCAN's energies, in HSE06's gap of 5.28 eV on r²SCAN's structure, has (+1/−1) at 1.47 eV.", "At a charge of −1, it has 8 O at 2.57 to 3.04 Å and 6 La at 2.67 Å. At a charge of +1, it has 4 La at 2.45 to 2.56 Å and 4 O at 2.45 to 2.84 Å, and one O atom has moved 2.4 Å away from it, and two O have formed a bond of 1.45 Å. At a charge of +2, with one unpaired electron and 86% of the atoms' spin on two O, it has 4 O at 2.47 to 2.85 Å and 4 La at 2.49 to 2.53 Å, and one O atom has moved 2.5 Å away from it, and two O have formed a bond of 1.30 Å. At a charge of +3, with two unpaired electrons and 83% of the atoms' spin on three O, it has 4 O at 2.46 to 2.86 Å and 4 La at 2.49 to 2.56 Å, and one O atom has moved 2.4 Å away from it, and two O have formed a bond of 1.30 Å.", "The defect's own relaxation in HSE06 gained 1.01 eV at +3, 0.33 eV at +2, 0.03 eV at +1, 0.02 eV at 0 and 0.02 eV at −1.", "Much of the conduction-band bottom lies on La, whose 4f levels r²SCAN misplaces, so the defect's levels are less sure than usual. That near the valence-band top, and at so high a charge, (+3/+2) may not lie in the gap at all, given the error of the correction for the cell's size.", "HSE06 often makes so wide a gap too narrow, by a few tenths of an eV or, in the widest, by over 2 eV, so levels may lie further from one edge or both than is given, and one just inside the true gap may be missed.", "The search didn't go past a charge of +3, at which two O are bonded to each other. Such a state can often take a further hole, so a higher charge may be stable.", "The search can miss holes that are trapped on separate anions, and the hybrid was given a further start for them only where its notes say so, on one choice of atoms. So a state with several holes may lie lower than any here, by some tenths of an eV or more, which would move or add levels on the valence band's side.", "At a charge of +3, +2 and +1 it has in effect taken one O's site in the first supercell, so the atom without a site is the host's."], "on DD-RSH-CAM": ["Our DFT code then relaxed the perfect cell and six of the defect's structures in DD-RSH-CAM, on the same lattice. The perfect cell's atoms moved by up to 0.01 Å, which gained 0.03 eV, and the defect's structures were given the same moves beforehand. The valence-band top and the gap of 6.23 eV are DD-RSH-CAM's by our DFT code for the crystal's own cell, whose atoms were relaxed likewise, but on a k-mesh and with its symmetry kept. That narrowed the gap by 0.07 eV. DD-RSH-CAM's share of exact exchange falls from 100% at short range to 22% at long range, which is the inverse of the crystal's electronic permittivity, and is half way between at 0.3 Å.", "At each structure's end our DFT code searched for a lower electronic state, with the net spin free. The atoms were held in that search, so it can miss a state that is lower only once they have moved. At a charge of +3 the state that counts is that search's, with two unpaired electrons, and lies 1.98 eV below the state with no net spin from which the search began, which is part of its gain on relaxing.", "With r²SCAN, VASP also relaxed the states that are stable or nearly so in a larger supercell, of 120 atoms whose images lie 13.6 Å apart, and corrected them likewise. That changed their energies by −0.02 eV at +1, −0.01 eV at 0 and 0.00 eV at −1. DD-RSH-CAM wasn't run in that cell, and its energies at those charges are given the same changes. Any other charge takes the change of the nearest one that was repeated.", "As the Fermi level rises through the gap, the defect's charge goes from +3 to +2, then +1, then −1. (+3/+2) lies 1.08 eV above the valence-band top and 5.15 eV below the conduction-band bottom. (+2/+1) lies 1.25 eV above the valence-band top and 4.98 eV below the conduction-band bottom. (+1/−1) lies 2.45 eV above the valence-band top and 3.79 eV below the conduction-band bottom. It takes more than one electron at once (negative U), and there the charge 0 lies 0.92 eV higher.", "Counting from the valence-band top, the study from r²SCAN's energies, in HSE06's gap of 5.3 eV, has (+1/−1) at 1.47 eV. That puts (+1/−1) 3.82 eV below HSE06's conduction-band bottom.", "At a charge of −1, it has 8 O at 2.57 to 3.04 Å and 6 La at 2.66 Å. At a charge of +1, it has 4 La at 2.45 to 2.55 Å and 4 O at 2.45 to 2.84 Å, and one O atom has moved 2.4 Å away from it, and two O have formed a bond of 1.44 Å. At a charge of +2, with one unpaired electron and 91% of the atoms' spin on two O, it has 4 O at 2.47 to 2.85 Å and 4 La at 2.49 to 2.53 Å, and one O atom has moved 2.5 Å away from it, and two O have formed a bond of 1.28 Å. At a charge of +3, with two unpaired electrons and 89% of the atoms' spin on three O, it has 4 O at 2.48 to 2.87 Å and 4 La at 2.49 to 2.57 Å, and one O atom has moved 2.5 Å away from it, and two O have formed a bond of 1.27 Å.", "The defect's own relaxation in DD-RSH-CAM gained 2.26 eV at +3, 0.57 eV at +2, 0.04 eV at +1, 0.04 eV at 0 and 0.02 eV at −1.", "Much of the conduction-band bottom lies on La, whose 4f levels r²SCAN misplaces, so the defect's levels are less sure than usual.", "The charge +2 is stable by only 0.08 eV, which is within this method's error, so it may not be stable at all. In our tests on oxides of Zn, Cd or main-group metals, DD-RSH-CAM's gap was usually wider than the measured one, in nine of them by 0.7 eV on average. So this gap may be too wide, and levels may lie nearer one edge or both than is given.", "The search didn't go past a charge of +3, at which two O are bonded to each other. Such a state can often take a further hole, so a higher charge may be stable.", "The search can miss holes that are trapped on separate anions, and the hybrid was given a further start for them only where its notes say so, on one choice of atoms. So a state with several holes may lie lower than any here, by some tenths of an eV or more, which would move or add levels on the valence band's side.", "At a charge of +3, +2 and +1 it has in effect taken one O's site in the first supercell, so the atom without a site is the host's."]}, "run_times": ["HSE06 single point, with a search for lower states, in our DFT code (60 atoms): 14 s on one H200.", "HSE06 relaxation, with a search for lower states, in our DFT code (60 atoms): 13 s on one H200.", "HSE06 band edges of the host in our DFT code (5 atoms): 12 s on 16 vCPUs (AMD EPYC).", "HSE06 relaxation of the host's own cell in our DFT code (5 atoms): 23 s on 8 vCPUs (AMD EPYC).", "HSE06 band edges of the host in our DFT code (5 atoms): 26 s on 8 vCPUs (AMD EPYC).", "HSE06 relaxation, with a search for lower states, in our DFT code, 7 runs (60 to 61 atoms): 452 to 3,943 s each on 8 vCPUs (AMD EPYC, Intel Xeon).", "DD-RSH-CAM single point, with a search for lower states, in our DFT code (60 atoms): 18 s on one H200.", "DD-RSH-CAM relaxation, with a search for lower states, in our DFT code (60 atoms): 15 s on one H200.", "DD-RSH-CAM band edges of the host in our DFT code (5 atoms): 14 s on 16 vCPUs (AMD EPYC).", "DD-RSH-CAM relaxation of the host's own cell in our DFT code (5 atoms): 40 s on 8 vCPUs (Intel Xeon).", "DD-RSH-CAM band edges of the host in our DFT code (5 atoms): 98 s on 8 vCPUs (Intel Xeon).", "DD-RSH-CAM relaxation, with a search for lower states, in our DFT code, 7 runs (60 to 61 atoms): 1,156 to 11,212 s each on 8 vCPUs (Intel Xeon).", "HSE06 single point of a reference in our DFT code (2 atoms): 5 s on 8 vCPUs (AMD EPYC).", "r²SCAN single point, with a search for lower states, in our DFT code, 3 runs (60 to 61 atoms): 45 to 155 s each on 8 vCPUs (AMD EPYC, Intel Xeon).", "r²SCAN single point of a reference in our DFT code (2 atoms): 5 s on 8 vCPUs (AMD EPYC)."]}